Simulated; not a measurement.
{"formula": "Na3Ca2WO6", "space_group": "C2/m", "property": "relaxed structure and formation energy", "method": {"name": "r²SCAN+U (U = 3 eV on W)", "program": "dft", "known_error": "On oxides and halides with a U in our tests, it missed measured formation enthalpies by 0.03 eV per atom and volumes by 1% on average. Its competing phases and elements may have used any of our builds. Put on one zero, their energies agreed within 0.13 meV per atom in nine of ten, but about one magnetic run in fifty ended in another state."}, "notes": ["A learned potential took the relaxation's first steps, and DFT finished it. No distortion of lower symmetry was looked for, except any that an order of spins or orbitals brings, so the crystal may be unstable against one.", "The values with spin–orbit coupling rest on a further run, with no atom moved and the spins started along c. All the others leave it out.", "The hull is built from a list of measured and predicted phases of these elements, in the same method. Most of those were relaxed by a learned potential and then loosely by DFT, which in a few left the potential's cell as it was.", "The energies of the metals with a U, and of O₂, F₂ and Cl₂, each have a shift that is fitted to measured formation enthalpies.", "A label such as Na1 counts that element's sites, in the structure's order.", "The formation energy is relative to bcc Na, fcc Ca, W's fitted energy and O₂'s fitted energy.", "Our list of phases has no other structure of this formula, so none was compared.", "Its gap is called direct or indirect in the zone of the magnetic cell, which is twice as large as the crystal's primitive cell and folds its bands.", "The formation energy isn't corrected for spin–orbit coupling.", "The gap in r²SCAN+U may be too narrow, but a U on Mo or W can also open a gap in a crystal that is really a metal.", "The magnetic orders were compared without spin–orbit coupling, which is strong on W, and can change which is lowest.", "r²SCAN+U can choose the wrong magnetic order, or give one to a crystal that really has none.", "A U can give moments to a compound with one d electron that really has none, as it does the metal SrVO₃, and VO₂, whose ions really pair."], "caution": "Some of these results are doubtful; see the notes after them.", "structure": {"cell": {"a": 5.706, "b": 9.881, "c": 5.731, "beta": 109.54}, "sites": [["Na", "2a", 0, 0, 0], ["Na", "4g", 0, 0.3327, 0], ["Ca", "4h", 0, 0.17, 0.5], ["W", "2d", 0, 0.5, 0.5], ["O", "4i", 0.2864, 0, 0.6999], ["O", "8j", 0.2221, 0.3519, 0.7169]], "relaxed_in": "r²SCAN+U (U = 3 eV on W)", "before_relaxation": {"source": "a calculated one, made by putting other elements into a structure from the Materials Project or the Crystallography Open Database and relaxing it with the learned potential PET-OMat", "space_group": "C2/m", "cell": {"a": 5.78, "b": 10.039, "c": 5.853, "beta": 109.79}, "sites": [["Na", "2a", 0, 0, 0], ["Na", "4g", 0, 0.3331, 0], ["Ca", "4h", 0, 0.1698, 0.5], ["W", "2d", 0, 0.5, 0.5], ["O", "4i", 0.2845, 0, 0.6996], ["O", "8j", 0.2222, 0.3515, 0.7152]]}}, "values": {"formation_energy_eV_per_atom": -2.491, "energy_above_hull_meV_per_atom": 30, "band_gap_eV": 1.87, "gap_is_direct": false, "least_direct_gap_eV": 1.9, "density_g_per_cm3": 4.68, "volume_Å3_per_atom": 12.69, "magnetic_order": "antiferromagnetic", "kind_of_order_is_decided_in_this_method": true, "net_moment_μB_per_formula_unit": 0.0, "band_gap_with_spin_orbit_eV": 1.83, "dimensions_of_bonding": 3, "is_polar": false, "nearest_neighbours_Å": {"W–O": 1.93, "Ca–O": 2.31, "Na–O": 2.36}, "neighbours": {"Na1": "6 O (4 at 2.36 and 2 at 2.74 Å) [NaO₆ octahedron, uneven bonds, angles 77 to 103°]", "Na2": "6 O (2 at 2.38, 2 at 2.40 and 2 at 2.60 Å) [NaO₆ octahedron, angles 73 to 100°]", "Ca": "6 O (2 at 2.31, 2 at 2.33 and 2 at 2.36 Å) [CaO₆ octahedron, angles 73 to 99°]", "W": "6 O (2 at 1.93 and 4 at 2.06 Å) [WO₆ octahedron]", "O1": "1 W at 1.93 Å, 2 Ca at 2.36 Å and 3 Na (2 at 2.40 and 1 at 2.74 Å)", "O2": "1 W at 2.06 Å, 2 Ca at 2.31 and 2.33 Å and 3 Na (1 at 2.36, 1 at 2.38 and 1 at 2.60 Å)"}, "shortest_distances_of_other_pairs_Å": {"Ca–W": 3.26, "Ca–Ca": 3.26, "Na–Ca": 3.29, "Na–Na": 3.29, "Na–W": 3.3}, "lowest_mixture_of_other_formulas": [{"formula": "Na4WO5", "space_group": "P-1", "share_of_atoms": 0.625, "formation_energy_eV_per_atom": -2.156, "structure_is_from": "the Materials Project"}, {"formula": "CaO", "space_group": "Fm-3m", "share_of_atoms": 0.292, "formation_energy_eV_per_atom": -3.293, "structure_is_from": "the Materials Project"}, {"formula": "Ca3WO6", "space_group": "R-3", "share_of_atoms": 0.069, "formation_energy_eV_per_atom": -3.064, "structure_is_from": "the Materials Project"}, {"formula": "W", "share_of_atoms": 0.014}], "energy_above_that_mixture_meV_per_atom": 30}, "notes_on_the_results": {"notes": ["Through its 6 O, each Na shares edges with 6 Na, 4 Ca and 2 W, and corners with 4 Ca and 2 W. Through its 6 O, Ca shares edges with 6 Na, 3 Ca and 3 W, and corners with 6 Na. Through its 6 O, W shares edges with 6 Na and 6 Ca, and corners with 6 Na.", "The Ca₃WO₆ in the mixture lies 8 meV per atom below a measured form, which is in space group P2_1/c (COD 1563081).", "The lowest calculated mixture of competing phases rests on the fitted energy of W, with which that metal's compounds are usually off by 0.1 eV for each of its atoms, and seldom by over 0.3. Alloys and other metal-rich compounds of W are left out in r²SCAN+U, and one of them might lower the mixture.", "Occupations of the d shells' natural orbitals, out of 1 for each spin, with U = 3 eV on W: W, majority 0.98, 0.39, 0.35, 0.31, 0.30 and minority 0.37, 0.35, 0.27 × 2, 0.22.", "The electrons with a U may settle in several states, and this is the lowest that a search found in this cell."]}, "run_times": {"relaxation_and_ground_state": ["The learned potential PET-MAD, first guess at the structure, which DFT may not use (12 atoms): 10 s on 4 vCPUs (AMD EPYC).", "r²SCAN+U single point, 12 runs: from 5 s (12 atoms, 36 k-points, light settings) to 16 s (24 atoms, 24 k-points, spin-polarised, light settings) on 4 vCPUs (AMD EPYC), summing to 2.5 min.", "r²SCAN+U single point, 4 runs (spin-polarised): from 7 s (24 atoms, 24 k-points, light settings) to 20 s (24 atoms, 147 k-points) on 16 vCPUs (AMD EPYC), summing to 52 s.", "r²SCAN+U search for the lowest filling of the orbitals, 2 runs (spin-polarised, light settings): 22 s (24 atoms, 12 k-points) and 65 s (12 atoms, 3×3×3 k-mesh) on 4 vCPUs (AMD EPYC).", "r²SCAN+U relaxation (12 atoms, 4×4×4 k-mesh, spin-polarised, 8 steps): 16 s on 16 vCPUs (AMD EPYC).", "r²SCAN+U single point with band energies, 3 runs (24 atoms, spin-polarised): from 11 s (24 k-points, bands at 13 k-points) to 32 s (147 k-points, bands at 74 k-points) on 16 vCPUs (AMD EPYC), summing to 68 s.", "r²SCAN+U+SOC single point with band energies (24 atoms, 24 k-points, bands at 13 k-points): 27 s on 16 vCPUs (AMD EPYC).", "Together these used 60 vCPU-minutes."]}}